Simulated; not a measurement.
{"formula": "Fe(NO3)3·5H2O", "space_group": "P-1", "property": "magnetocrystalline anisotropy and orbital moments", "method": {"name": "r²SCAN with spin–orbit coupling, in the projected form, by second variation", "program": "dft", "known_error": "On insulators with first-row d³ or high-spin d⁵ ions in our tests, it missed the measured anisotropy by up to 0.35 meV per magnetic atom. On eight of those in the DFT code, second variation missed by up to 0.13 meV, which was half of that crystal's measured value, and gave the wrong sign for one with a tiny anisotropy. r²SCAN has no unique form for spins that can tilt. On 60 random magnets with small cells, in the DFT code but with older PAW data and coarser k-meshes, the spin–orbit part in its multicollinear form, which we trust less, differed from the projected form's by a median of 21%, and had the other sign for 6. In the projected form, second variation came within 10% of self-consistent runs for 56 of the 58 of those that had both."}, "notes": ["These values belong to the calculated collinear order, which may well not be the real one, and another order would have others.", "The anisotropy is for 0 K, and includes the dipolar energy. We haven't tested the orbital moments against measurements.", "An element's sites are numbered as they come in the structure.", "The remaining notes are on the crystal's structure and ground state.", "In our tests on oxides, the gap in r²SCAN with a U missed measured ones by 0.5 eV on average, and was about as often too wide as too narrow.", "r²SCAN+U+rVV10 can choose the wrong magnetic order, or give one to a crystal that really has none."], "caution": "Some of these results are doubtful; see the notes after them.", "values": {"anisotropy_constant_MJ_per_m3": 0.023, "anisotropy_energy_meV_per_magnetic_atom": 0.036, "easy_axis": "[0.05 0.99 1]", "hard_axis": "[−0.35 1 −0.34]", "direction_is_clear_of_the_known_error": false, "spin_magnetisation_T": 0.23, "orbital_moments_μB": {"spins along [0.05 0.99 1]": {"Fe": 0.014}, "spins along [1 −0.09 −0.18]": {"Fe": 0.013}}}, "structure": {"cell": {"a": 6.742, "b": 7.021, "c": 11.399, "alpha": 84.97, "beta": 81.54, "gamma": 70.1}, "sites": [["Fe", "2i", 0.2306, 0.2737, 0.2443], ["N", "2i", 0.1397, 0.345, 0.7244], ["N", "2i", 0.2366, 0.7786, 0.0383], ["N", "2i", 0.2847, 0.7174, 0.4645], ["H", "2i", 0.0312, 0.0225, 0.228], ["H", "2i", 0.0244, 0.311, 0.0543], ["H", "2i", 0.0827, 0.8654, 0.6481], ["H", "2i", 0.2591, 0.3267, 0.0077], ["H", "2i", 0.2738, 0.0883, 0.4579], ["H", "2i", 0.2824, 0.3166, 0.461], ["H", "2i", 0.4259, 0.5349, 0.2644], ["H", "2i", 0.447, 0.9351, 0.1433], ["H", "2i", 0.4322, 0.6118, 0.8433], ["H", "2i", 0.4289, 0.0511, 0.7492], ["O", "2i", -0.0078, 0.8592, 0.7254], ["O", "2i", 0.0369, 0.541, 0.3101], ["O", "2i", 0.0768, 0.8588, 0.1088], ["O", "2i", 0.1658, 0.3011, 0.0756], ["O", "2i", 0.215, 0.3976, 0.8023], ["O", "2i", 0.2199, 0.6804, 0.9543], ["O", "2i", 0.2264, 0.1815, 0.6742], ["O", "2i", 0.223, 0.879, 0.5225], ["O", "2i", 0.2647, 0.5607, 0.5156], ["O", "2i", 0.3058, 0.2026, 0.4111], ["O", "2i", 0.3632, 0.7251, 0.3592], ["O", "2i", 0.4143, 0.79, 0.0471], ["O", "2i", 0.4321, 0.431, 0.2094], ["O", "2i", 0.475, 0.0296, 0.1931]], "relaxed_in": "r²SCAN+U+rVV10 (U = 2.5 eV on Fe)", "starting_structure": "a measured one from the Crystallography Open Database"}, "ground_state": {"method": "r²SCAN+U+rVV10", "program": "dft", "energy_above_hull_meV_per_atom": 0, "magnetic_order": "ferromagnetic", "kind_of_order_is_decided_in_this_method": false}, "notes_on_the_results": {"notes": ["Spin–orbit coupling is added to the collinear state by second variation. In r²SCAN the spin moments within atomic spheres are Fe 4.02, O1 0.05, O2 0.07, O4 0.04, O10 0.04, O13 0.04, O14 0.05 μB. This calculation leaves out the U, so its moments and gap differ from the ground state's. Without spin–orbit coupling, and on a rough k-mesh, the gap is about 1.6 eV.", "The easiest direction comes out as [0.05 0.99 1]. Spins along [1 −0.09 −0.18] cost 0.0361 meV per magnetic atom more, and along [−0.35 1 −0.34], the hardest, 0.0913. The barrier between the first two is K = 0.0231 MJ/m³. K is less than semilocal functionals usually miss by in an insulator, so which direction is easier isn't settled.", "In meV per magnetic atom, the energy along [1 −0.09 −0.18] less that along [0.05 0.99 1] is made of +0.0350 from spin–orbit coupling in second variation and +0.0012 from the dipolar fields between the atoms (without a sample's shape). Half the change in each element's spin–orbit energy is Fe +0.0241, N −0.0004, H +0.0000, O +0.0100. That splits what two elements cause together equally between them, and would add up to the first part if second order were exact.", "Orbital moments are means over a site's atoms, projected on orthogonalised (Löwdin) atomic orbitals, in second variation, and positive where parallel to the atom's spin.", "The anisotropy field 2|K|/M would be 0.250 T and the hardness 0.73, but no field, magnetic hardness or energy product is given as a value, since K's sign isn't settled.", "The dipolar part is summed over the spin density of the run without spin–orbit coupling. It leaves out each atom's field on itself, taking an atom to be all the points that lie nearest to it. With touching spheres as the atoms, it would be +0.0002 meV per magnetic atom, in place of +0.0012.", "In its projected form, r²SCAN sees the spin density only along the direction that is being tested, so a tilt of the spins away from that direction has no exchange field.", "The finest k-mesh has 192 points, with a smearing of 0.05 eV. The directions are compared by their free energies at that smearing. The PAW data and the cutoff, of 594 eV, are the defaults of the DFT code.", "The remaining notes are on the crystal's structure and ground state.", "The magnetic order is undecided, since the lowest states are too close to rank with confidence."]}, "run_times": {"this_property": ["r²SCAN single point (56 atoms, 24 k-points, spin-polarised): 29 s on 8 vCPUs (Intel Xeon).", "NumPy and SciPy, dipolar sum over the spin density: 47 s on 8 vCPUs (Intel Xeon).", "r²SCAN single point with force-theorem magnetic anisotropy, continued from the converged state, 2 runs (56 atoms, 24 k-points, spin-polarised): 87 s and 4.6 min (192-point k-mesh for the non-self-consistent bands) on 8 vCPUs (Intel Xeon).", "Together these used 58 vCPU-minutes."]}}